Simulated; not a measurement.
{"formula": "SrTiO3", "space_group": "Pm-3m", "property": "a dopant's or impurity's charge states, levels and formation energy", "of": {"defect": "Cr on Ti's site"}, "series": ["Guests on Ti's site in SrTiO3 (Pm-3m)", "Cr on Ti's site in different crystals"], "results": {"r²SCAN": {"method": {"name": "r²SCAN supercell at one k-point, searched from several starting structures in PBEsol, with more supplied afterwards, corrected for its size, and set against HSE06's band edges, with the energies of the states that are stable or nearly so from a larger supercell of 130 atoms", "program": "VASP 6.6.1 for the supercells and the alignment of the band edges, and our DFT code for the host's permittivities, gap in HSE06 and competing phases, with our own scripts for the search, the relaxations and the size correction", "known_error": "As it's run here, against 45 measured levels of 3d metals on a site (19 in Si or Ge), this method was 0.21 eV off on average, or 17% of the gap (101% at worst), and mostly too high, where guessing mid-gap is 24% off. Any that it didn't find in the gap (8) count as at its edge. That missed our pass mark, since it often mistook the change from one guest to another. As it's run here, 30 levels of 3d metals were 0.19 eV from measured ones on average, or 22% of their mean depth, and mostly too high. Any that it didn't find in the gap (1) count as at its edge. The tests of the method as it's run here weren't blind: the calculation, and our rules for which values count, were refined after results on those cases had been seen, though nothing was fitted to them. With earlier builds and no larger supercell, a blind test passed our mark on 28 levels of Ti to Cu, nearly all in tetrahedral semiconductors, whose depths were 0.18 eV from measured ones on average (21% of the mean depth), though both in gaps of over 3.5 eV were 0.8 eV too high. Formation energies were checked only for 8 interstitial 3d metals in Si, and were 0.43 eV (16%) from measured ones on average, and mostly too low.", "formation_energies": "They are VASP's, all raised by 0.10 eV, which is our DFT code's difference from it on single points at a charge of −1, each with its own elements. That is because VASP's PAW files here are lighter."}, "values": {"host_band_gap_in_HSE06_eV": 3.33, "stable_charges": [2, 1, 0, -1], "further_charges_may_be_stable": true, "transition_levels": [{"charges": "+2/+1", "above_valence_band_eV": 1.0, "below_conduction_band_eV": 2.33}, {"charges": "+1/0", "above_valence_band_eV": 1.29, "below_conduction_band_eV": 2.04}, {"charges": "0/-1", "above_valence_band_eV": 1.63, "below_conduction_band_eV": 1.7}], "formation_energy_with_fermi_level_at_valence_band_top_eV": {"+3": -2.18, "+2": -2.22, "+1": -1.22, "0": 0.07, "-1": 1.7}, "formation_energy_with_fermi_level_in_mid_gap_eV": null, "growth_for_these_energies": {"favours_the_defect": "most", "chemical_potentials_from_elements_at_0_K_eV": {"Cr": -3.37, "Ti": -7.14}, "in_equilibrium_with": ["solid SrCr₂O₄ from the Materials Project", "solid Sr₃Cr₂O₈ from the Materials Project"]}, "unpaired_electrons": {"+2": 0, "+1": 1, "0": 2, "-1": 3}, "capture_of_a_carrier": {"charge_before": 0, "captures": "electron", "zero_phonon_line_eV": 1.7, "relaxation_energy_eV": 0.74, "mean_phonon_energy_meV": 83, "huang_rhys_factor": 8.9, "classical_barrier_to_nonradiative_capture_eV": 0.31, "emission_peak_if_radiative_eV": 0.96, "emission_width_at_300_K_eV": 0.61}}, "bader_charges": {"method": "Bader's partition of r²SCAN's density in our DFT code, on VASP's structures and spins, in units of e. They are usually much smaller than formal charges.", "by_the_cell's_charge": {"+2": {"guest": 2.29, "atom_that_it_replaces": 2.34, "nearest_neighbours": [{"element": "O", "count": 6, "mean_charge": -1.16, "in_the_perfect_crystal": -1.32}]}, "+1": {"guest": 2.21, "atom_that_it_replaces": 2.34, "nearest_neighbours": [{"element": "O", "count": 6, "mean_charge": -1.22, "in_the_perfect_crystal": -1.32}]}, "0": {"guest": 2.08, "atom_that_it_replaces": 2.34, "nearest_neighbours": [{"element": "O", "count": 6, "mean_charge": -1.28, "in_the_perfect_crystal": -1.32}]}, "−1": {"guest": 1.88, "atom_that_it_replaces": 2.34, "nearest_neighbours": [{"element": "O", "count": 6, "mean_charge": -1.32, "in_the_perfect_crystal": -1.32}]}}}, "second_code": {"method": "Our DFT code repeated the stable states in r²SCAN as single points on VASP's structures and spins, with its own PAW files and its own energies of the elements. It then searched each for a lower electronic state, with the spin free and the atoms held. The structures, the band edges, any change in a larger supercell and any hydrogen-like estimate are taken from the first calculation, so those aren't checked.", "levels_above_valence_band": {"(+2/+1)": {"VASP_eV": 1.0, "dft_eV": 0.98, "difference_as_percent_of_the_gap": -0.6}, "(+1/0)": {"VASP_eV": 1.29, "dft_eV": 1.3, "difference_as_percent_of_the_gap": 0.2}, "(0/−1)": {"VASP_eV": 1.63, "dft_eV": 1.6, "difference_as_percent_of_the_gap": -1.0}}, "search_by_charge": {"+2": "It found no state more than 0.05 eV lower.", "+1": "It found no state more than 0.05 eV lower.", "0": "It found no state more than 0.05 eV lower.", "−1": "It found no state more than 0.05 eV lower."}}, "g0w0": {"method": "Our DFT code ran G₀W₀ from r²SCAN, without spin–orbit coupling, on the host's own cell, with a k-mesh of 4×4×4, and on the defect's closed shells, with the supercell's 60 sites and one k-point. A closed shell's quasiparticle gives the level with the atoms held, and our own code corrects that for the cell's size, taking its charge as a point. VASP's energy of the relaxation that follows is added where an electron leaves, and subtracted where one arrives. A level that takes several electrons at once is the mean of its steps. These levels weren't converged in the cell's size or checked against measurements, and a d or f level can depend strongly on the functional from which G₀W₀ starts.", "host's_gap_eV": 3.41, "levels": {"(+2/+1)": {"r²SCAN's_level_as_percent_of_HSE06's_gap": 30, "G₀W₀'s_level_above_its_valence_band_eV": 0.86, "as_percent_of_its_gap": 25, "steps": [{"from_charge": 2, "to_charge": 1, "G₀W₀'s_level_with_the_atoms_held_eV": 1.72, "r²SCAN's_relaxation_energy_eV": 0.68, "change_in_a_larger_supercell_eV": -0.17}]}}}}, "HSE06": {"method": {"name": "HSE06 supercell at one k-point, with the atoms relaxed from where r²SCAN left them after a search in PBEsol, and also from where the other hybrid did, and from the structures that were supplied afterwards, and corrected for its size, with r²SCAN's changes of energy in a larger supercell of 130 atoms", "program": "Our DFT code, after the semilocal runs in VASP 6.6.1, with our own scripts for the search, the relaxations and the size correction", "known_error": "As it's run here, against 45 measured levels of 3d metals on a site (19 in Si or Ge), this method was 0.18 eV off on average, or 16% of the gap (101% at worst), where guessing mid-gap is 24% off. Any that it didn't find in the gap (7) count as at its edge. That missed our pass mark, since it often mistook the change from one guest to another. As it's run here, 30 levels of 3d metals were 0.18 eV from measured ones on average, or 21% of their mean depth. Any that it didn't find in the gap (5) count as at its edge. The tests of the method as it's run here weren't blind: the calculation, and our rules for which values count, were refined after results on those cases had been seen, though nothing was fitted to them."}, "values": {"host_band_gap_eV": 3.33, "stable_charges": [3, 1, 0, -1], "further_charges_may_be_stable": true, "transition_levels": [{"charges": "+3/+1", "above_valence_band_eV": 0.7, "below_conduction_band_eV": 2.63}, {"charges": "+1/0", "above_valence_band_eV": 0.85, "below_conduction_band_eV": 2.48}, {"charges": "0/-1", "above_valence_band_eV": 1.19, "below_conduction_band_eV": 2.15}], "capture_of_a_carrier": {"charge_before": 0, "captures": "electron", "zero_phonon_line_eV": 2.15, "relaxation_energy_eV": 1.04, "mean_phonon_energy_meV": 87, "huang_rhys_factor": 11.9, "classical_barrier_to_nonradiative_capture_eV": 0.29, "emission_peak_if_radiative_eV": 1.11, "emission_width_at_300_K_eV": 0.73}}}, "DD-RSH-CAM": {"method": {"name": "DD-RSH-CAM supercell at one k-point, with the atoms relaxed from where r²SCAN left them after a search in PBEsol, and also from where the other hybrid did, and from the structures that were supplied afterwards, and corrected for its size, with r²SCAN's changes of energy in a larger supercell of 130 atoms", "program": "Our DFT code, after the semilocal runs in VASP 6.6.1, with our own scripts for the search, the relaxations and the size correction", "known_error": "As it's run here, against 42 measured levels of 3d metals on a site (19 in Si or Ge), this method was 0.23 eV off on average, or 19% of the gap (89% at worst), where guessing mid-gap is 24% off. Any that it didn't find in the gap (7) count as at its edge. That missed our pass mark, since it often mistook the change from one guest to another. It gave no value for 3 more. As it's run here, 27 levels of 3d metals were 0.44 eV from measured ones on average, or 51% of their mean depth. We count that as a miss. Any that it didn't find in the gap (7) count as at its edge. It gave no value for 3 more, which may be the harder ones. The tests of the method as it's run here weren't blind: the calculation, and our rules for which values count, were refined after results on those cases had been seen, though nothing was fitted to them."}, "values": {"host_band_gap_eV": 4.27, "stable_charges": [3, 2, -1], "further_charges_may_be_stable": true, "transition_levels": [{"charges": "+3/+2", "above_valence_band_eV": 0.57, "below_conduction_band_eV": 3.7}, {"charges": "+2/-1", "above_valence_band_eV": 1.17, "below_conduction_band_eV": 3.1}]}}}, "agreement": "The functionals r²SCAN, HSE06 and DD-RSH-CAM agree that this defect can turn positive (a donor level) or negative (an acceptor level), but not on its charges: in r²SCAN it is stable at a charge of +2, +1, 0 and −1; in HSE06 at +3, +1, 0 and −1; in DD-RSH-CAM at +3, +2 and −1. A level counts here however deep it is, and needn't dope the crystal. Further charges may be stable in each. Of the levels that can be compared, (+1/0) differs most: r²SCAN and HSE06 put it 39% and 26% of the way up their gaps, and differ by 13% of the gap. These results aren't independent: they share the structures that were supplied, the hybrids otherwise start from r²SCAN's structures and spins, or from each other's, and try no other charge, and r²SCAN takes HSE06's band edges. At a charge of +2 their spins differ, with a net moment of 0 μB in r²SCAN, 2 μB in HSE06 and 2 μB in DD-RSH-CAM. At a charge of +1 their spins differ, with a net moment of 1 μB in r²SCAN, 1 μB in HSE06 and 3 μB in DD-RSH-CAM.", "explaining_quantities": {"about": "These are for the first supercell, and the charges that came out stable, except those whose energy is only an estimate. Each functional relaxes from the last one's structure, and stops once it's predicted to gain under 8 meV more (16 in r²SCAN, after its first step), so distances may be a few hundredths of an Å off its own minimum, or still the last one's. One k-point can split bonds that should be equal, by as much as 6% for a soft centre in a narrow gap, and so a splitting of that size doesn't show a real distortion. A guest's move off its site may be false too. Orbitals are Kohn–Sham ones at the supercell's one k-point, which misses the band edges, and count from that functional's own valence-band top with no correction for the cell's charge, so they aren't transition levels. The nearest atoms needn't all be bonded.", "host_band_edges_on_r²SCAN's_structure_with_the_mean_potentials_aligned": {"r²SCAN": {"valence_band_top_eV": 0.0, "conduction_band_bottom_eV": 2.24}, "HSE06": {"valence_band_top_eV": -0.7, "conduction_band_bottom_eV": 2.63}}, "r²SCAN": {"moments_and_shares": "within VASP's atomic spheres", "nearest_atoms_of_the_replaced_atom_Å": {"O": [1.95, 1.95, 1.95, 1.95, 1.95, 1.95]}, "by_charge": {"+2": {"nearest_atoms_Å": {"O": [1.82, 1.83, 1.83, 1.85, 1.85, 1.86]}, "guest_off_its_site_Å": 0.01, "largest_move_of_a_host_atom_Å": 0.13, "the_cell's_moment_μB": 0, "highest_filled_orbital": {"eV": -0.14, "percent_on_the_guest": 0}, "lowest_empty_orbital": {"eV": 0.9, "percent_on_the_guest": 70}}, "+1": {"no_atom_moved_in_this_functional": true, "nearest_atoms_Å": {"O": [1.79, 1.79, 1.86, 1.91, 1.94, 1.98]}, "guest_off_its_site_Å": 0.05, "largest_move_of_a_host_atom_Å": 0.17, "the_cell's_moment_μB": 1, "moment_on_the_guest_μB": 1.02, "highest_filled_orbital": {"eV": 0.11, "percent_on_the_guest": 55}, "lowest_empty_orbital": {"eV": 0.94, "percent_on_the_guest": 69}}, "0": {"nearest_atoms_Å": {"O": [1.9, 1.91, 1.91, 1.91, 1.95, 1.95]}, "guest_off_its_site_Å": 0.0, "largest_move_of_a_host_atom_Å": 0.05, "the_cell's_moment_μB": 2, "moment_on_the_guest_μB": 1.8, "highest_filled_orbital": {"eV": 0.36, "percent_on_the_guest": 64}, "lowest_empty_orbital": {"eV": 1.11, "percent_on_the_guest": 72}}, "-1": {"nearest_atoms_Å": {"O": [1.97, 1.97, 1.97, 1.97, 1.97, 1.97]}, "guest_off_its_site_Å": 0.0, "largest_move_of_a_host_atom_Å": 0.04, "the_cell's_moment_μB": 3, "moment_on_the_guest_μB": 2.51, "highest_filled_orbital": {"eV": 0.77, "percent_on_the_guest": 72}, "lowest_empty_orbital": {"eV": 2.69, "percent_on_the_guest": 2}}}}, "HSE06": {"moments_and_shares": "Hirshfeld's and Voronoi's, in our DFT code", "nearest_atoms_of_the_replaced_atom_Å": {"O": [1.95, 1.95, 1.95, 1.95, 1.95, 1.95]}, "by_charge": {"+3": {"nearest_atoms_Å": {"O": [1.68, 1.69, 1.75, 1.88, 1.94, 2.09]}, "guest_off_its_site_Å": 0.32, "largest_move_of_a_host_atom_Å": 0.95, "the_cell's_moment_μB": 1, "moment_on_the_guest_μB": 0.94, "highest_filled_orbital": {"eV": -0.15, "percent_on_the_guest": 0}, "lowest_empty_orbital": {"eV": 2.48, "percent_on_the_guest": 62}}, "+1": {"nearest_atoms_Å": {"O": [1.74, 1.74, 1.78, 1.9, 1.99, 2.11]}, "guest_off_its_site_Å": 0.12, "largest_move_of_a_host_atom_Å": 0.23, "the_cell's_moment_μB": 1, "moment_on_the_guest_μB": 1.02, "highest_filled_orbital": {"eV": -0.15, "percent_on_the_guest": 0}, "lowest_empty_orbital": {"eV": 2.28, "percent_on_the_guest": 62}}, "0": {"nearest_atoms_Å": {"O": [1.89, 1.9, 1.9, 1.9, 1.97, 1.97]}, "guest_off_its_site_Å": 0.0, "largest_move_of_a_host_atom_Å": 0.06, "the_cell's_moment_μB": 2, "moment_on_the_guest_μB": 1.85, "highest_filled_orbital": {"eV": -0.13, "percent_on_the_guest": 3}, "lowest_empty_orbital": {"eV": 2.46, "percent_on_the_guest": 66}}, "-1": {"nearest_atoms_Å": {"O": [1.98, 1.98, 1.98, 1.98, 1.98, 1.98]}, "guest_off_its_site_Å": 0.0, "largest_move_of_a_host_atom_Å": 0.04, "the_cell's_moment_μB": 3, "moment_on_the_guest_μB": 2.67, "highest_filled_orbital": {"eV": 0.15, "percent_on_the_guest": 54}, "lowest_empty_orbital": {"eV": 3.84, "percent_on_the_guest": 2}}}}, "DD-RSH-CAM": {"moments_and_shares": "Hirshfeld's and Voronoi's, in our DFT code", "nearest_atoms_of_the_replaced_atom_Å": {"O": [1.95, 1.95, 1.95, 1.95, 1.95, 1.95]}, "by_charge": {"+3": {"nearest_atoms_Å": {"O": [1.66, 1.68, 1.74, 1.86, 1.93, 2.11]}, "guest_off_its_site_Å": 0.32, "largest_move_of_a_host_atom_Å": 1.01, "the_cell's_moment_μB": 1, "moment_on_the_guest_μB": 1.05, "highest_filled_orbital": {"eV": -0.14, "percent_on_the_guest": 0}, "lowest_empty_orbital": {"eV": 3.31, "percent_on_the_guest": 62}}, "+2": {"nearest_atoms_Å": {"O": [1.75, 1.76, 1.88, 1.95, 1.96, 1.99]}, "guest_off_its_site_Å": 0.26, "largest_move_of_a_host_atom_Å": 1.02, "the_cell's_moment_μB": 2, "moment_on_the_guest_μB": 1.92, "highest_filled_orbital": {"eV": -0.11, "percent_on_the_guest": 0}, "lowest_empty_orbital": {"eV": 4.08, "percent_on_the_guest": 56}}, "-1": {"nearest_atoms_Å": {"O": [1.98, 1.98, 1.98, 1.98, 1.98, 1.98]}, "guest_off_its_site_Å": 0.0, "largest_move_of_a_host_atom_Å": 0.04, "the_cell's_moment_μB": 3, "moment_on_the_guest_μB": 2.73, "highest_filled_orbital": {"eV": -0.19, "percent_on_the_guest": 0}, "lowest_empty_orbital": {"eV": 4.79, "percent_on_the_guest": 1}}}}}, "structure": {"host": {"relaxed_in": "r²SCAN", "relaxed_by": "our DFT code", "cell": {"a": 3.907}, "sites": [["Sr", "1a", 0, 0, 0], ["Ti", "1b", 0.5, 0.5, 0.5], ["O", "3c", 0, 0.5, 0.5]], "starting_structure": "a measured one from the Crystallography Open Database"}, "defect_in_r²SCAN": {"supercell_vectors_Å": [[3.907, 7.813, 3.907], [3.907, 3.907, -7.813], [-3.907, 7.813, -3.907]], "the_16_nearest_atoms_from_the_guest_by_charge_Å": {"+2": [["O", 0.01, -1.82, -0.01], ["O", 0.01, 0.01, 1.83], ["O", -1.83, 0.01, -0.01], ["O", 0.01, 1.85, -0.01], ["O", 0.01, 0.01, -1.85], ["O", 1.86, 0.01, 0.0], ["Sr", -1.94, 1.95, -1.95], ["Sr", -1.94, -1.94, -1.96], ["Sr", 1.95, 1.95, 1.94], ["Sr", -1.95, -1.94, 1.95], ["Sr", -1.95, 1.95, 1.95], ["Sr", 1.96, -1.95, 1.94], ["Sr", 1.96, -1.94, -1.95], ["Sr", 1.95, 1.95, -1.95], ["Ti", 0.0, 3.95, -0.02], ["Ti", 0.02, -3.95, 0.01]], "+1": [["O", 0.01, -0.07, 1.79], ["O", 0.02, -0.06, -1.79], ["O", 0.0, 1.86, 0.0], ["O", -1.91, -0.04, -0.01], ["O", 1.94, -0.02, 0.0], ["O", 0.01, -1.98, 0.0], ["Sr", 1.95, 1.9, -1.93], ["Sr", -1.95, 1.91, 1.95], ["Sr", -1.95, 1.92, -1.95], ["Sr", 1.96, 1.91, 1.95], ["Sr", -1.94, -1.98, 1.93], ["Sr", -1.95, -1.98, -1.94], ["Sr", 1.96, -1.98, 1.95], ["Sr", 1.96, -1.99, -1.94], ["Ti", 0.01, 3.9, -0.02], ["Ti", -3.9, -0.04, 0.0]], "0": [["O", 0.01, -1.9, 0.0], ["O", -0.01, 1.91, 0.0], ["O", 0.0, 0.01, 1.91], ["O", 0.0, 0.0, -1.91], ["O", -1.95, 0.0, 0.0], ["O", 1.95, 0.0, 0.0], ["Sr", -1.95, -1.93, 1.93], ["Sr", 1.95, 1.94, -1.93], ["Sr", 1.95, -1.94, 1.93], ["Sr", -1.95, -1.94, -1.93], ["Sr", 1.95, -1.94, -1.94], ["Sr", 1.95, 1.94, 1.93], ["Sr", -1.95, 1.94, -1.93], ["Sr", -1.95, 1.94, 1.94], ["Ti", 3.89, 0.0, 0.0], ["Ti", -3.89, 0.01, 0.0]], "-1": [["O", -1.97, 0.0, 0.0], ["O", 0.0, -1.97, 0.0], ["O", 0.0, 0.0, -1.97], ["O", 0.0, 0.0, 1.97], ["O", 1.97, 0.0, 0.0], ["O", 0.0, 1.97, 0.0], ["Sr", 1.94, -1.94, -1.94], ["Sr", -1.94, -1.94, 1.93], ["Sr", -1.94, 1.94, -1.94], ["Sr", 1.94, -1.94, 1.94], ["Sr", 1.94, 1.94, -1.94], ["Sr", -1.94, 1.94, 1.94], ["Sr", -1.94, -1.94, -1.94], ["Sr", 1.94, 1.94, 1.94], ["Ti", 3.87, 0.0, 0.0], ["Ti", 0.0, 0.0, -3.87]]}}}, "notes": {"on all the methods": ["The perfect crystal gains by a distortion that a defect or a carrier set off in another calculation, so it is probably unstable at 0 K. These numbers count from the undistorted form, and a state whose cell has taken up that distortion comes out too low.", "Charges from +3 to −1 were calculated, in a supercell of 60 atoms whose images lie 9.6 Å apart. There, at one mean-value k-point, away from Γ, VASP relaxed 42 defect structures with PBEsol, and then, with r²SCAN, the best at each charge that the defect held. A relaxation stops, often at its first step in the second functional, once it is predicted to gain under 4 meV more in the first or 8 meV in the second (16 after its first step), and that gain is counted. One that runs out of steps may have up to 50 meV left. The size correction (after Kumagai and Oba) uses a static permittivity taken as over 200. In our DFT code's perturbation theory with r²SCAN a polar vibration is imaginary, at 91i cm⁻¹, so the crystal has no static permittivity of its own, and that vibration is taken as real and very soft. Of the structures in PBEsol, 16 began from random distortions, at charges of +2, +1, 0 and −1. Where PBEsol left other forms near the best there, the lowest few were relaxed in r²SCAN too. Last, at +1, three in PBEsol began with two of the host's O atoms joined. That stage found no clearly lower state that is counted. Since the first supercell's size can decide between close structures, three more of them, at charges of +2 and −1, were relaxed in r²SCAN in a larger one too. No clearly lower state came of that. After all that, five more structures were supplied, since other runs of ours suggested a lower state or a further stable charge. At +3, +2 and +1 there were three from a separate search of ours for the same defect, in r²SCAN and HSE06, whose moves of the atoms were copied from a wider supercell. At +2 there was one that we had relaxed from the structure that was supplied at the next charge. At +1 there was one that we had reached by relaxations, at this charge or others, from a structure that a separate search of ours by DFT had found for the same defect in another supercell. Each was relaxed in r²SCAN in the first supercell and, if it was sound there, in the larger one, which decides. At +3 it gave the only state that the defect holds by itself in r²SCAN. At +2 and +1 it gave no clearly lower state that is counted in r²SCAN. This study's search in PBEsol hadn't reached +3.", "Only the nearest neighbours are listed, so longer bonds may be left out.", "Every value leaves out spin–orbit coupling, which in r²SCAN narrows the host's gap by 0.02 eV (1%).", "The host was relaxed with its symmetry kept. On a coarser k-mesh that both codes took, VASP's gap with the supercell's PAW files differs from our DFT code's in HSE06 by −0.077 eV (−2.3%), and in DD-RSH-CAM by −0.089 eV (−2.1%). The conduction-band bottom is set by our DFT code's gap, so depths below it from VASP's cells would change by as much against VASP's own.", "DD-RSH-CAM's share of exact exchange comes from the electronic permittivity in r²SCAN, and wasn't made self-consistent. Fitted to the screening in the random-phase approximation on r²SCAN's bands, its inverse range is 1.43 Å⁻¹.", "The search can still miss a lower structure. In 91 settled defects of a random sample, twelve further random starting structures at each charge that they held lowered the least energy at some Fermi level by over 0.1 eV in 11, in r²SCAN's first supercell. The median of those falls was 0.4 eV (17% of the gap), and the largest 1.9 eV. Counting unstable charges too, 27 of 424 states fell by over 0.1 eV. This record's values include no such further random structures.", "To scale any error here, 0.1 eV is 3% of this crystal's gap in HSE06. The tests and other runs of ours that the methods' notes cite mostly used earlier builds of the programs."], "on r²SCAN": ["Aligned by the mean electrostatic potential, HSE06's valence-band top lies 0.70 eV below r²SCAN's, and its conduction-band bottom 0.39 eV above r²SCAN's, whose gap is 2.24 eV with the supercell's settings. Unless it is said below, a deep level stays put while those edges move, so its depth changes by that edge's shift.", "With r²SCAN, VASP also relaxed the states that are stable or nearly so in a larger supercell, of 130 atoms whose images lie 12.4 Å apart, and corrected them likewise. That changed their energies by +0.22 eV at +3, +0.22 eV at +2, +0.04 eV at +1, −0.02 eV at 0 and −0.01 eV at −1. The results include those changes, while the structures and the relaxation that follows a capture are the first cell's. Any other charge takes the change of the nearest one that was repeated. Counting from the valence-band top, the first cell alone gave (+2/+1) at 1.17 eV; (+1/0) at 1.36 eV; (0/−1) at 1.61 eV. A still larger cell might move (+2/+1) by up to as much again, either way.", "At a charge of +2, it has 6 O at 1.82 to 1.86 Å, where Ti had 6 O at 1.95 Å. At a charge of +1, with one unpaired electron and 76% of the atoms' spin on one Cr, it has 6 O at 1.79 to 1.98 Å, where Ti had 6 O at 1.95 Å. At a charge of 0, with two unpaired electrons and 89% of the atoms' spin on one Cr, it has 6 O at 1.90 to 1.95 Å, where Ti had 6 O at 1.95 Å. At a charge of −1, with three unpaired electrons and 94% of the atoms' spin on one Cr, it has 6 O at 1.97 Å, where Ti had 6 O at 1.95 Å.", "At a charge of 0 the defect can capture an electron from the conduction-band bottom, which frees 1.70 eV. The atoms then move, by 0.9 amu^½ Å in mass-weighted distance, and give 0.74 eV to phonons, so the emission peaks at 0.96 eV. Of that relaxation, 0.39 eV is the correction for the cell's size, mostly for the ions' polarisation beyond it. The motion and its forces are only those within the cell. By the forces that set off that motion, the phonons' mean energy is 83 meV, and so the Huang–Rhys factor is 8.9. That makes the band 0.59 eV wide at half its height in the cold, and 0.61 eV at 300 K. The two states' parabolas cross 0.31 eV up, which is the classical barrier to capture without light. Any error in HSE06's gap passes into these energies. Stiff modes rule the phonons' mean energy, so the Huang–Rhys factor is a lower bound. This isn't the light of a transition within Cr's own d or f shells, which wasn't calculated. In our tests of an earlier version of this method in GaN, emission peaks were 0.15 to 0.9 eV too low, or 4 to 26% of its gap.", "Where Cr has a partly filled d or f shell, its levels are less sure, since r²SCAN misplaces such a shell. The study stops at a charge of −1, though the defect may have room for more electrons. So a level may be missing, and the formation energy too high where the Fermi level is high. Runs beyond it were made, but some didn't settle or moved atoms too far out for this cell.", "These numbers aren't settled, and are only for information. In mid-gap the formation energy came out at 0.04 eV.", "O₂ is taken as no richer than at 1000 K and 1 bar, and all else is at 0 K. With the Fermi level less than 1.22 eV above the valence-band top, or less than 1.63 eV below the conduction-band bottom, its energy is below zero, so it would form until it had pushed the Fermi level back.", "In such a compound of Ti, HSE06's gap may be too wide as well as too narrow, and the levels' depths err with it. The edges' error also passes into the formation energies of charged states, and of those with a shallow or localised carrier.", "The chemical potentials rest on energies at 0 K in r²SCAN, by our DFT code, of the elements, the host and any competing phases, each relaxed within its symmetry and searched for lower magnetic states in small cells. Those phases were picked from lists of known and predicted crystals by earlier calculations and learned potentials' estimates, so one may have been missed. Unmeasured cells that seem to be only the host with a little of the guest weren't counted.", "The formation energy depends only on the difference between the two chemical potentials, and other pairs may give the same."], "on HSE06": ["Our DFT code then relaxed the perfect cell and ten of the defect's structures in HSE06, on the same lattice. The perfect cell's atoms hardly moved. The valence-band top is the perfect cell's highest level, moved by HSE06's step from its k-point to the true top, and the gap of 3.3 eV is HSE06's by our DFT code.", "At each structure's end our DFT code searched for a lower electronic state, with the net spin free. The atoms were held in that search, so it can miss a state that is lower only once they have moved. For the states that count it found none more than 0.03 eV lower.", "At a charge of +2 the defect was also relaxed from the structure and spin that it has in DD-RSH-CAM, which gave no clearly lower state that it holds tightly. Last, this hybrid relaxed the defect straight from each supplied structure. At +3 and +2 that gave the state that counts, whose gain on relaxing is from there. At +1 that gave no clearly lower state that is counted.", "With r²SCAN, VASP also relaxed the states that are stable or nearly so in a larger supercell, of 130 atoms whose images lie 12.4 Å apart, and corrected them likewise. That changed their energies by +0.22 eV at +3, +0.22 eV at +2, +0.04 eV at +1, −0.02 eV at 0 and −0.01 eV at −1. HSE06 wasn't run in that cell, and its energies at those charges are given the same changes. A still larger cell might move a level by up to as much again, either way. Any other charge takes the change of the nearest one that was repeated. But the hybrid's state takes −0.01 eV at +2 instead, which is r²SCAN's change for another of its structures or spins.", "As the Fermi level rises through the gap, the defect's charge goes from +3 to +1, then 0, then −1. (+3/+1) lies 0.70 eV above the valence-band top and 2.63 eV below the conduction-band bottom. It takes more than one electron at once (negative U), and there the charge +2 lies 0.14 eV higher. (+1/0) lies 0.85 eV above the valence-band top and 2.48 eV below the conduction-band bottom. (0/−1) lies 1.19 eV above the valence-band top and 2.15 eV below the conduction-band bottom.", "Counting from the valence-band top, the study from r²SCAN's energies, in the same gap, has (+2/+1) at 1.00 eV; (+1/0) at 1.29 eV; (0/−1) at 1.63 eV.", "At a charge of +3, with one unpaired electron and 88% of the atoms' spin on one Cr, it has 6 O at 1.68 to 2.09 Å, where Ti had 6 O at 1.95 Å, and lies 0.3 Å off the site, and one O atom has moved 0.9 Å off its site, and two O have formed a bond of 1.45 Å. At a charge of +1, with one unpaired electron and 75% of the atoms' spin on one Cr, it has 6 O at 1.74 to 2.11 Å, where Ti had 6 O at 1.95 Å. At a charge of 0, with two unpaired electrons and 91% of the atoms' spin on one Cr, it has 6 O at 1.89 to 1.97 Å, where Ti had 6 O at 1.95 Å. At a charge of −1, with three unpaired electrons and 89% of the atoms' spin on one Cr, it has 6 O at 1.98 Å, where Ti had 6 O at 1.95 Å.", "The defect's own relaxation in HSE06 gained 0.86 eV at +3, 0.08 eV at +2, 0.12 eV at +1, 0.03 eV at 0 and 0.01 eV at −1.", "At a charge of 0 the defect can capture an electron from the conduction-band bottom, which frees 2.15 eV. The atoms then move, by 1.0 amu^½ Å in mass-weighted distance, and give 1.04 eV to phonons, so the emission peaks at 1.11 eV. Of that relaxation, 0.44 eV is the correction for the cell's size, mostly for the ions' polarisation beyond it. The motion and its forces are only those within the cell. By the forces that set off that motion, the phonons' mean energy is 87 meV, and so the Huang–Rhys factor is 12. That makes the band 0.71 eV wide at half its height in the cold, and 0.73 eV at 300 K. The two states' parabolas cross 0.29 eV up, which is the classical barrier to capture without light. Any error in HSE06's gap passes into these energies. Stiff modes rule the phonons' mean energy, so the Huang–Rhys factor is a lower bound. This isn't the light of a transition within Cr's own d or f shells, which wasn't calculated. This hybrid's light, as it's calculated here, wasn't checked against measurement.", "Where Cr has a partly filled d or f shell, its levels are less sure, since its starting structures and spins come mostly from semilocal functionals, and a hybrid too can misplace such a shell. The study stops at a charge of +3, though the defect may have more electrons to lose. So a level may be missing where the Fermi level is low. The study stops at a charge of −1, though the defect may have room for more electrons. So a level may be missing where the Fermi level is high. Runs beyond it were made, but some didn't settle or moved atoms too far out for this cell.", "In such a compound of Ti, HSE06's gap may be too wide as well as too narrow, and the levels' depths err with it.", "At a charge of +3, some of the holes are in a bond between the host's own O atoms. In HSE06 the lowest such bond that we found in the perfect crystal, calculated likewise, has its own level (+2/0) 0.53 eV above the valence-band top. To move two of the defect's holes into one far away would cost 0.33 eV at +3."], "on DD-RSH-CAM": ["Our DFT code then relaxed the perfect cell and ten of the defect's structures in DD-RSH-CAM, on the same lattice. The perfect cell's atoms hardly moved. The valence-band top is the perfect cell's highest level, moved by DD-RSH-CAM's step from its k-point to the true top, and the gap of 4.3 eV is DD-RSH-CAM's by our DFT code. DD-RSH-CAM's share of exact exchange falls from 100% at short range to 18% at long range, which is the inverse of the crystal's electronic permittivity, and is half way between at 0.3 Å. Where a band edge is made of d levels whose shell isn't full, DD-RSH-CAM's gap can be far too wide: by 1 to 3 eV in the monoxides from MnO to NiO (Liu et al., 2020, J. Phys.: Condens. Matter 32, 015502). In our tests it is 0.7 eV too wide in TiO₂, whose shell is empty, and in LiCoO₂, whose cobalt has no moment, it is 6.5 eV where HSE06 gives 4.2.", "At each structure's end our DFT code searched for a lower electronic state, with the net spin free. The atoms were held in that search, so it can miss a state that is lower only once they have moved. For the states that count it found none more than 0.03 eV lower.", "At a charge of +2 the defect was also relaxed from the structure and spin that it has in HSE06, which gave no clearly lower state that it holds tightly. Last, this hybrid relaxed the defect straight from each supplied structure. At +3, +2 and +1 that gave the state that counts, whose gain on relaxing is from there.", "With r²SCAN, VASP also relaxed the states that are stable or nearly so in a larger supercell, of 130 atoms whose images lie 12.4 Å apart, and corrected them likewise. That changed their energies by +0.22 eV at +3, +0.22 eV at +2, +0.04 eV at +1, −0.02 eV at 0 and −0.01 eV at −1. DD-RSH-CAM wasn't run in that cell, and its energies at those charges are given the same changes. A still larger cell might move a level by up to as much again, either way. Any other charge takes the change of the nearest one that was repeated. But the hybrid's state takes −0.01 eV at +2 and −0.10 eV at +1 instead, which is r²SCAN's change for another of its structures or spins.", "As the Fermi level rises through the gap, the defect's charge goes from +3 to +2, then −1. (+3/+2) lies 0.57 eV above the valence-band top and 3.70 eV below the conduction-band bottom. (+2/−1) lies 1.17 eV above the valence-band top and 3.10 eV below the conduction-band bottom. It takes more than one electron at once (negative U), and there the charge +1 lies 0.46 eV higher and 0 lies 0.17 eV higher.", "Counting from the valence-band top, the study from r²SCAN's energies, in HSE06's gap of 3.3 eV, has (+2/+1) at 1.00 eV; (+1/0) at 1.29 eV; (0/−1) at 1.63 eV. That puts (+2/+1) 2.33 eV, (+1/0) 2.04 eV and (0/−1) 1.70 eV below HSE06's conduction-band bottom.", "At a charge of +2, with two unpaired electrons and 93% of the atoms' spin on one Cr, it has 6 O at 1.75 to 1.99 Å, where Ti had 6 O at 1.95 Å, and lies 0.3 Å off the site, and one O atom has moved 1.0 Å off its site, and two O have formed a bond of 1.44 Å. At a charge of +3, with one unpaired electron and 86% of the atoms' spin on one Cr, it has 6 O at 1.66 to 2.11 Å, where Ti had 6 O at 1.95 Å, and lies 0.3 Å off the site, and one O atom has moved 1.0 Å off its site, and two O have formed a bond of 1.43 Å. At a charge of −1, with three unpaired electrons and 91% of the atoms' spin on one Cr, it has 6 O at 1.98 Å, where Ti had 6 O at 1.95 Å.", "The defect's own relaxation in DD-RSH-CAM gained 0.87 eV at +3, 0.13 eV at +2, 0.17 eV at +1, 0.02 eV at 0 and 0.03 eV at −1.", "The following capture's numbers are only for information, and aren't settled, since one of its two states isn't counted as stable. At a charge of +2 the defect can capture an electron from the conduction-band bottom, which frees 2.64 eV. The atoms then move, by 2.1 amu^½ Å in mass-weighted distance, and give 1.41 eV to phonons, so the emission peaks at 1.23 eV. Of that relaxation, 0.33 eV is the correction for the cell's size, mostly for the ions' polarisation beyond it. The motion and its forces are only those within the cell. By the forces that set off that motion, the phonons' mean energy is 88 meV, and so the Huang–Rhys factor is 16. That makes the band 0.83 eV wide at half its height in the cold, and 0.86 eV at 300 K. The two states' parabolas cross 0.27 eV up, which is the classical barrier to capture without light. Any error in DD-RSH-CAM's gap passes into these energies. This capture is at the level (+2/+1), 1.63 eV above the valence-band top and 2.64 eV below the conduction-band bottom. That isn't among the levels above, since the state at a charge of +1 misses being stable by 0.46 eV where it comes nearest. In that state, with three unpaired electrons and 90% of the atoms' spin on one Cr, it has 6 O at 1.90 to 2.00 Å, where Ti had 6 O at 1.95 Å, and one O atom has moved 1.1 Å off its site, and two O have formed a bond of 1.45 Å.", "Where Cr has a partly filled d or f shell, its levels are less sure, since its starting structures and spins come mostly from semilocal functionals, and a hybrid too can misplace such a shell. The study stops at a charge of +3, though the defect may have more electrons to lose. So a level may be missing where the Fermi level is low. The study stops at a charge of −1, though the defect may have room for more electrons. So a level may be missing where the Fermi level is high. Runs beyond it were made, but some didn't settle or moved atoms too far out for this cell.", "In the study in r²SCAN, the last hole at a charge of +3 is bound hardly more deeply, if at all, than one that traps itself in the perfect crystal, which gains perhaps 0.15 eV with its self-interaction avoided. So it may belong or pass to the host, and that charge may not be stable.", "At a charge of +3 or +2, some of the holes are in a bond between the host's own O atoms. In DD-RSH-CAM the lowest such bond that we found in the perfect crystal, calculated likewise, has its own level (+2/0) 1.04 eV above the valence-band top. To move two of the defect's holes into one far away would cost 0.43 eV at +2."]}, "run_times": ["HSE06 single point, with a search for lower states, in our DFT code, 2 runs (60 atoms): 207 to 231 s each on 8 vCPUs (AMD EPYC).", "HSE06 relaxation, with a search for lower states, in our DFT code, 6 runs (60 atoms): 83 to 1,986 s each on 8 vCPUs (AMD EPYC, Intel Xeon).", "HSE06 band edges of the host in our DFT code (5 atoms): 6 s on 16 vCPUs (AMD EPYC).", "DD-RSH-CAM single point, with a search for lower states, in our DFT code (60 atoms): 386 s on 8 vCPUs (AMD EPYC).", "DD-RSH-CAM relaxation, with a search for lower states, in our DFT code, 6 runs (60 atoms): 120 to 14,178 s each on 8 vCPUs (AMD EPYC, Intel Xeon).", "DD-RSH-CAM band edges of the host in our DFT code (5 atoms): 7 s on 16 vCPUs (AMD EPYC).", "HSE06 relaxation, with a search for lower states, in our DFT code, 6 runs (60 atoms): 21 to 44 s each on one H100.", "DD-RSH-CAM relaxation, with a search for lower states, in our DFT code, 6 runs (60 atoms): 20 to 70 s each on one H100.", "DD-RSH-CAM single point, with a search for lower states, in our DFT code (60 atoms): 23 s on one H100.", "HSE06 single point of a reference in our DFT code, 2 runs (2 atoms): 29 to 37 s each on 8 vCPUs (AMD EPYC).", "r²SCAN single point, with a search for lower states, in our DFT code, 5 runs (60 atoms): 43 to 225 s each on 8 vCPUs (AMD EPYC, Intel Xeon).", "r²SCAN single point of a reference in our DFT code, 2 runs (2 atoms): 6 to 8 s each on 8 vCPUs (AMD EPYC).", "G₀W₀ of the host in our DFT code (5 atoms): 16 s on 16 vCPUs (Intel Xeon).", "G₀W₀ of a doped supercell in our DFT code (60 atoms): 53 s on 16 vCPUs (Intel Xeon)."]}